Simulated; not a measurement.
{"formula": "AuIn4S3", "space_group": "Pmmn", "property": "surface energy and work function", "of": {"face": "(0 0 1)", "termination": "In, with Au at 0.20 Å beneath it as cut"}, "method": {"name": "r²SCAN+rVV10 on a slab", "program": "dft", "known_error": "In our r²SCAN tests, work functions were 0.2 eV too low on average and up to 0.7 (37 faces of 16 crystals), and five elements' mean surface energies within 21% of measurement; compounds' are untested."}, "notes": ["The surface stress is rough: in our test on one face of a metal, it went from 0.8 to 1.9 N/m with the mesh and the thickness.", "The cut breaks 4.6 Au–In (2.65 Å) and 4.6 In–S (2.85 Å) bonds per nm², for the two new faces together.", "The slab is bare and stoichiometric. A learned potential (PET-OMat) chose its cut and starting positions, from which r²SCAN+rVV10 relaxed it. A reconstruction may have been missed, and no other thickness was tried.", "The values leave out spin–orbit coupling."], "values": {"surface_energy_J_per_m2": 0.74, "work_function_eV": 4.29, "tensile_surface_stress_averaged_over_directions_N_per_m": -0.5, "outer_atoms_move_out_from_slab_middle_A": {"In": -0.74}}, "structure": {"origin_choice": 2, "cell": {"a": 5.536, "b": 7.83, "c": 8.949}, "sites": [["Au", "2a", 0.25, 0.25, 0.096], ["In", "2a", 0.25, 0.25, 0.7995], ["In", "2b", 0.25, 0.75, 0.9258], ["In", "4e", 0.25, 0.0537, 0.3513], ["S", "2b", 0.25, 0.75, 0.2447], ["S", "4e", 0.25, 0.5127, 0.6306]], "relaxed_in": "r²SCAN+rVV10", "starting_structure": "a calculated one from the Alexandria database", "slab": {"atoms": 32, "thickness_A": 17.9, "surface_cell": {"a": 5.54, "b": 7.83, "gamma": 90.0}}}, "ground_state": {"method": "r²SCAN+rVV10", "program": "dft", "energy_above_hull_meV_per_atom": 122, "magnetic_order": "none"}, "notes_on_the_results": {"notes": ["Another cut of this face gives 0.71 J/m².", "The remaining notes are on the crystal's structure and ground state.", "The crystal's relaxation began in space group Pmn2_1 with 16 atoms in the primitive cell, and ended within 0.03 Å of the higher symmetry of space group Pmmn."]}, "run_times": {"this_property": ["The learned potential PET-OMat, first guess at the structure, which DFT may not use (16 atoms): 10 s on 4 vCPUs (AMD EPYC).", "The learned potential PET-OMat, screening and relaxations of candidate slabs, 3 runs (at most 112 atoms): from 82 s (1 face) to 7.5 min (12 faces) on 16 vCPUs (AMD EPYC), summing to 11 min.", "r²SCAN+rVV10 relaxation in a fixed cell, 5 runs (cell with vacuum): from 39 s (32 atoms, 25 k-points, 5 steps) to 8.8 min (64 atoms, 20 k-points, 10 steps) on 16 vCPUs (Intel Xeon), summing to 13 min.", "r²SCAN+rVV10 single point, 9 runs: from 28 s (16 atoms, 630 k-points) to 2.8 min (64 atoms, 35 k-points, cell with vacuum) on 16 vCPUs (Intel Xeon), summing to 10 min.", "Together these used 9.0 vCPU-hours.", "These runs were for 5 cuts of its faces together."]}}